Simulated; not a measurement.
{"formula": "LiEuTiO4", "space_group": "Pbcm", "property": "magnetic ground state among collinear orders", "method": {"name": "r²SCAN", "program": "dft", "known_error": "On compounds whose moments are Eu's in our tests, it told rightly whether a magnet has a net moment or is an antiferromagnet in 40 of 65, gave a net moment to 25 of the 51 antiferromagnets, and gave moments to all 6 that have no magnetic order. Its competing phases and elements may have used one too. Put on one zero, their energies agreed within 0.13 meV per atom in nine of ten, but about one magnetic run in fifty ended in another state."}, "notes": ["The moments are spins alone, and a site's is that within a sphere whose radius is about 0.4 of its atom's shortest bond.", "A label such as O1 counts that element's sites, in the structure's order.", "r²SCAN puts Eu's filled 4f levels too high, which narrows the gap of a compound of divalent Eu or closes it, and its volume can be 5% too small. It also binds trivalent Eu too weakly, by about 0.6 eV for each Eu atom beyond its usual error, in our test against measurement.", "Beside the open 4f shell of trivalent Ce, Eu or Yb, the gap in r²SCAN usually opens at the 4f levels, and was 4 to 8 times too narrow in our tests on five oxides."], "caution": "Some of these results are doubtful; see the notes after them.", "structure": {"cell": {"a": 11.447, "b": 5.384, "c": 5.307}, "sites": [["Li", "4c", -0.0135, 0.25, 0], ["Eu", "4d", 0.3813, 0.5221, 0.25], ["Ti", "4d", 0.2122, 0.0081, 0.25], ["O", "4c", 0.2615, 0.25, 0], ["O", "4c", 0.7649, 0.25, 0], ["O", "4d", 0.0581, 0.0245, 0.25], ["O", "4d", 0.4239, 0.9453, 0.25]], "relaxed_in": "r²SCAN", "starting_structure": "a measured one from the Crystallography Open Database"}, "values": {"magnetic_order": "ferromagnetic", "kind_of_order_is_decided_in_this_method": false, "net_moment_μB_per_formula_unit": 6.0, "magnetisation_T": 0.86, "site_moments_μB": {"Eu": 5.95, "O1": -0.04, "O2": -0.05, "O4": -0.08}, "list_of_orders": [{"order": "parallel spins", "energy_meV_per_magnetic_atom": 0}, {"order": "spins opposed in none of the Eu–Eu pairs at 3.61 Å, none at 3.81 Å, none at 3.82 Å, none at 5.31 Å and all at 9.13 Å", "energy_meV_per_magnetic_atom": 0.0}, {"order": "spins opposed in none of the Eu–Eu pairs at 3.61 Å, half at 3.81 Å, half at 3.82 Å, none at 5.31 Å and half at 9.13 Å", "energy_meV_per_magnetic_atom": 5.4}, {"order": "spins opposed in none of the Eu–Eu pairs at 3.61 Å, all at 3.81 Å, all at 3.82 Å, none at 5.31 Å and all at 9.13 Å", "energy_meV_per_magnetic_atom": 6.4}, {"order": "spins opposed in half of the Eu–Eu pairs at 3.61 Å, half at 3.81 Å, half at 3.82 Å, all at 5.31 Å and half at 9.13 Å", "energy_meV_per_magnetic_atom": 9.1}]}, "ground_state": {"method": "r²SCAN", "program": "dft", "energy_above_hull_meV_per_atom": 50}, "notes_on_the_results": {"notes": ["By their coarse meshes of k-points, the list's energies can be several meV off.", "Its Eu has a moment of about 6 μB, which marks it as trivalent, or nearly so. The real trivalent ion has no moment in its ground state, since its orbital moment, which is left out here, cancels its spin. r²SCAN also puts its one empty majority-spin 4f level at or just above the Fermi level, which closes any real gap or makes it far too narrow.", "The magnetic order is undecided, since the lowest states are too close to rank with confidence. One of them has opposed spins and no net moment, and the values are for another. The pairs that O bridges at over 140° are Eu–O–Eu at 5.31 Å (158°).", "This is the lowest state found from 12 collinear starts. The list's distances and energies, per Eu, are from rougher runs with fewer k-points, on the structure relaxed from parallel spins. With the full k-points, and relaxed only where that promised a gain, the best other state lies within 0.1 meV per Eu of it. The list leaves out further states, from +10.6 up."]}}